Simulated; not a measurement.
{"material": "amorphous B₀.₆Sc₀.₄O₁.₅ on monolayer WSe₂", "family": "amorphous insulators on monolayer channels", "design": {"channel": "WSe2", "host": "B", "guest": "Sc", "share": 0.4, "nitrogen": 0}, "what": "one cell of amorphous B₀.₆Sc₀.₄O₁.₅", "formula": "Sc19B29O72", "method": "Quenched from the melt with the learned potential PET-MAD, which also gave the vibrations, and relaxed with its cell in r²SCAN (our DFT code). The gap with vibrations is from one snapshot, so its difference from the gap at rest is noisy. A gap is at Γ. It passes over one filled level for every 20 anions, and up to as many empty ones that are spread over fewer than ten atoms. The optical permittivity is from r²SCAN in VASP.", "check_against_measurements": {"summary": "This method failed its check, against 20 barriers for holes by photoemission on MoS₂ and WS₂ of one or more layers. A change of insulator was 1.31 eV off (root mean square), where 0.5 was allowed and predicting no change gives 1.28. The values were 1.0 eV off, and the worst, one each of TiO₂ and ZnO, 2.5 eV. Three changes of channel on silica were 0.95 eV off, against 0.57. Six conduction edges by internal photoemission were from 0.4 eV too low to 1.4 eV too high. These figures are from before hydrogen was tethered to the anions in the melt. The channel's gap, which the barrier for electrons subtracts, is unchecked, as are the density, the permittivity and the bonds.", "properties": {}}, "caveats": ["By our own rule, a cell is partly crystallised if its cations' strongest Bragg peak is over half a perfect crystal's. Glassy ones have 0.15 to 0.4 of it, and some lie between.", "The hybrid's gaps of these glasses can miss those of real films by about 2 eV either way. Silica's is 9.9 eV against a measured 8.9 (Afanas'ev and Stesmans, 2000)."], "quench_ps": 14.7, "partly_crystallised": false, "density_g_cm3": 2.582, "optical_permittivity_zz": 2.856, "gap_ev": {"r2scan": 4.755, "hse06": 6.091, "dielectric_dependent_pbe0": 7.928, "dielectric_dependent_pbe0_with_vibrations": 7.326}, "cations": {"B": {"anions_around": 3.207, "median_bond_angstrom": 1.379}, "Sc": {"anions_around": 6.158, "median_bond_angstrom": 2.13}}, "largest_force_left_ev_angstrom": 0.036, "structure_from_learned_potential": {"lattice_angstrom": [[11.434, 0.0, 0.0], [0.0, 11.434, 0.0], [0.0, 0.0, 11.434]], "sites_fractional": [["O", 0.8243, 0.6644, 0.5582], ["O", 0.4821, 0.451, 0.2633], ["O", 0.9091, 0.4291, 0.4671], ["O", 0.635, 0.1314, 0.3515], ["O", 0.6679, 0.9859, 0.0981], ["O", 0.6045, 0.7553, 0.5504], ["O", 0.9333, 0.8745, 0.4343], ["Sc", 0.0998, 0.8437, 0.4875], ["Sc", 0.9317, 0.3217, 0.6231], ["O", 0.8742, 0.9293, 0.1111], ["O", 0.6049, 0.1064, 0.5905], ["O", 0.6164, 0.3257, 0.9806], ["O", 0.412, 0.0377, 0.2949], ["O", 0.2258, 0.3325, 0.8291], ["B", 0.1938, 0.6261, 0.4546], ["O", 0.2505, 0.5244, 0.5112], ["B", 0.7123, 0.0428, 0.3421], ["B", 0.1859, 0.8888, 0.215], ["Sc", 0.1036, 0.4921, 0.7711], ["Sc", 0.0527, 0.3635, 0.1247], ["O", 0.2085, 0.4263, 0.2234], ["Sc", 0.1709, 0.0958, 0.0437], ["Sc", 0.3615, 0.3849, 0.7354], ["B", 0.8105, 0.9477, 0.7718], ["Sc", 0.9253, 0.5991, 0.4382], ["Sc", 0.8044, 0.5924, 0.7188], ["B", 0.389, 0.1374, 0.2301], ["O", 0.5145, 0.0092, 0.7561], ["O", 0.5174, 0.4273, 0.8232], ["B", 0.3917, 0.9181, 0.2771], ["B", 0.3651, 0.515, 0.4996], ["B", 0.7739, 0.985, 0.1459], ["O", 0.869, 0.0569, 0.7496], ["O", 0.3048, 0.1487, 0.1508], ["Sc", 0.0718, 0.0232, 0.7768], ["Sc", 0.7807, 0.3348, 0.9406], ["B", 0.5666, 0.4258, 0.5436], ["O", 0.2744, 0.2446, 0.6238], ["O", 0.6286, 0.4701, 0.6441], ["O", 0.7996, 0.0384, 0.2582], ["Sc", 0.7825, 0.8322, 0.5192], ["O", 0.1163, 0.8541, 0.6795], ["B", 0.3109, 0.1978, 0.5172], ["O", 0.1995, 0.6125, 0.3288], ["O", 0.5883, 0.3045, 0.52], ["B", 0.9643, 0.636, 0.1814], ["O", 0.5029, 0.2235, 0.7025], ["O", 0.4181, 0.9655, 0.9592], ["O", 0.7971, 0.8769, 0.6802], ["Sc", 0.2701, 0.7078, 0.6949], ["B", 0.8375, 0.3586, 0.2016], ["O", 0.1054, 0.3651, 0.6351], ["B", 0.1523, 0.2566, 0.6477], ["B", 0.1716, 0.3478, 0.9326], ["O", 0.0567, 0.5476, 0.1871], ["O", 0.1755, 0.9985, 0.4937], ["O", 0.4191, 0.3937, 0.0013], ["O", 0.8959, 0.6457, 0.2765], ["Sc", 0.597, 0.3058, 0.3295], ["O", 0.4331, 0.924, 0.5802], ["O", 0.0772, 0.422, 0.9404], ["B", 0.0683, 0.7907, 0.7712], ["B", 0.5052, 0.5102, 0.3592], ["O", 0.2339, 0.1848, 0.4282], ["O", 0.6005, 0.7837, 0.9255], ["O", 0.081, 0.1675, 0.6747], ["O", 0.4445, 0.6924, 0.6576], ["B", 0.1563, 0.0875, 0.4178], ["B", 0.1598, 0.5334, 0.2519], ["O", 0.2268, 0.0115, 0.8837], ["O", 0.9549, 0.6943, 0.0811], ["O", 0.7747, 0.9274, 0.8824], ["O", 0.9367, 0.4855, 0.715], ["O", 0.121, 0.8465, 0.3048], ["Sc", 0.5977, 0.9559, 0.9404], ["O", 0.8407, 0.1777, 0.9805], ["O", 0.6901, 0.9486, 0.4133], ["B", 0.5206, 0.3805, 0.9449], ["O", 0.7878, 0.6921, 0.8745], ["Sc", 0.8872, 0.8098, 0.9762], ["O", 0.4252, 0.5859, 0.4162], ["O", 0.3512, 0.8869, 0.7711], ["Sc", 0.4351, 0.7616, 0.4837], ["O", 0.8729, 0.3914, 0.0912], ["O", 0.0054, 0.8553, 0.8489], ["O", 0.1267, 0.951, 0.1327], ["Sc", 0.3492, 0.3438, 0.1495], ["O", 0.9065, 0.2305, 0.4688], ["B", 0.9528, 0.1542, 0.0029], ["O", 0.6755, 0.1228, 0.7955], ["O", 0.5992, 0.4799, 0.4306], ["B", 0.5302, 0.2111, 0.5805], ["O", 0.9319, 0.3377, 0.2797], ["B", 0.6729, 0.7257, 0.8564], ["O", 0.0285, 0.1003, 0.9247], ["O", 0.7204, 0.4666, 0.8244], ["O", 0.4277, 0.1744, 0.5037], ["O", 0.3067, 0.8737, 0.2102], ["O", 0.0137, 0.1865, 0.1029], ["O", 0.0788, 0.6505, 0.4966], ["O", 0.2021, 0.2911, 0.0329], ["B", 0.7925, 0.1501, 0.7711], ["B", 0.334, 0.9566, 0.8804], ["B", 0.6218, 0.4504, 0.7635], ["B", 0.4336, 0.9409, 0.6981], ["O", 0.468, 0.8582, 0.3452], ["B", 0.9139, 0.3261, 0.4033], ["O", 0.2783, 0.5399, 0.7439], ["O", 0.4535, 0.235, 0.2497], ["Sc", 0.5252, 0.0176, 0.4501], ["O", 0.8289, 0.2623, 0.7585], ["O", 0.7284, 0.3465, 0.2372], ["O", 0.6358, 0.6836, 0.7446], ["Sc", 0.9793, 0.9611, 0.272], ["B", 0.5779, 0.1135, 0.7167], ["O", 0.2609, 0.7333, 0.5061], ["O", 0.076, 0.0888, 0.3321], ["B", 0.5628, 0.7115, 0.6531], ["O", 0.4331, 0.4394, 0.5645], ["O", 0.1033, 0.6773, 0.7822]]}, "structure_after_r2scan": {"lattice_angstrom": [[11.497, -0.061, -0.215], [-0.061, 11.816, -0.219], [-0.215, -0.219, 10.988]], "sites_fractional": [["O", 0.8068, 0.6615, 0.5562], ["O", 0.4721, 0.4374, 0.253], ["O", 0.9053, 0.4429, 0.4648], ["O", 0.646, 0.1341, 0.3638], ["O", 0.6881, 0.0275, 0.106], ["O", 0.5911, 0.7679, 0.5669], ["O", 0.9249, 0.8148, 0.4218], ["Sc", 0.0951, 0.8277, 0.4928], ["Sc", 0.9066, 0.3305, 0.6193], ["O", 0.8675, 0.9225, 0.1283], ["O", 0.6033, 0.122, 0.5975], ["O", 0.6122, 0.3475, 0.9934], ["O", 0.4384, 0.0367, 0.2714], ["O", 0.2242, 0.28, 0.8189], ["B", 0.1929, 0.6259, 0.445], ["O", 0.2568, 0.5368, 0.5181], ["B", 0.7195, 0.0459, 0.3634], ["B", 0.1771, 0.8769, 0.2073], ["Sc", 0.0867, 0.4791, 0.7727], ["Sc", 0.0521, 0.3588, 0.113], ["O", 0.2096, 0.4199, 0.2123], ["Sc", 0.144, 0.0871, 0.096], ["Sc", 0.3625, 0.366, 0.7487], ["B", 0.8296, 0.9703, 0.7602], ["Sc", 0.9186, 0.612, 0.4304], ["Sc", 0.7985, 0.601, 0.7219], ["B", 0.4044, 0.136, 0.2172], ["O", 0.5273, 0.0174, 0.7559], ["O", 0.52, 0.4397, 0.8223], ["B", 0.3888, 0.9281, 0.2657], ["B", 0.3711, 0.5188, 0.5002], ["B", 0.7832, 0.996, 0.1646], ["O", 0.8445, 0.08, 0.7251], ["O", 0.295, 0.1582, 0.1817], ["Sc", 0.1314, 0.9986, 0.8016], ["Sc", 0.7693, 0.3465, 0.9317], ["B", 0.5633, 0.427, 0.5443], ["O", 0.2676, 0.2585, 0.6146], ["O", 0.6341, 0.4758, 0.6454], ["O", 0.8136, 0.0334, 0.2888], ["Sc", 0.7777, 0.8256, 0.524], ["O", 0.1459, 0.8269, 0.6822], ["B", 0.3019, 0.1868, 0.5218], ["O", 0.1923, 0.6031, 0.3184], ["O", 0.5778, 0.3076, 0.5222], ["B", 0.9733, 0.624, 0.1567], ["O", 0.4956, 0.2295, 0.7122], ["O", 0.4515, 0.0118, 0.9773], ["O", 0.843, 0.885, 0.6744], ["Sc", 0.2553, 0.6567, 0.6759], ["B", 0.8437, 0.37, 0.1961], ["O", 0.0751, 0.3243, 0.6706], ["B", 0.1602, 0.2385, 0.693], ["B", 0.1672, 0.3099, 0.9221], ["O", 0.0698, 0.543, 0.1475], ["O", 0.0757, 0.9941, 0.4686], ["O", 0.4038, 0.3691, 0.9683], ["O", 0.907, 0.6112, 0.2535], ["Sc", 0.6073, 0.2998, 0.3222], ["O", 0.418, 0.9379, 0.5838], ["O", 0.0774, 0.3865, 0.9241], ["B", 0.089, 0.7737, 0.7753], ["B", 0.4996, 0.5001, 0.3524], ["O", 0.2279, 0.1321, 0.4418], ["O", 0.617, 0.8213, 0.9243], ["O", 0.1307, 0.1263, 0.6993], ["O", 0.4301, 0.7001, 0.6677], ["B", 0.1283, 0.0736, 0.4021], ["B", 0.1615, 0.5251, 0.2316], ["O", 0.2429, 0.0257, 0.9513], ["O", 0.9613, 0.6974, 0.0687], ["O", 0.8008, 0.9483, 0.8767], ["O", 0.9252, 0.4914, 0.7127], ["O", 0.1331, 0.835, 0.3091], ["Sc", 0.6243, 0.9907, 0.9374], ["O", 0.8485, 0.183, 0.9281], ["O", 0.6871, 0.9544, 0.4304], ["B", 0.5165, 0.3843, 0.939], ["O", 0.7932, 0.7169, 0.8727], ["Sc", 0.9066, 0.8273, 0.9744], ["O", 0.425, 0.5796, 0.4101], ["O", 0.3376, 0.9599, 0.7856], ["Sc", 0.4244, 0.7755, 0.491], ["O", 0.8714, 0.3953, 0.0794], ["O", 0.0375, 0.844, 0.8553], ["O", 0.0985, 0.9163, 0.1235], ["Sc", 0.3495, 0.3294, 0.1387], ["O", 0.9105, 0.2474, 0.454], ["B", 0.952, 0.1466, 0.978], ["O", 0.6688, 0.1422, 0.8219], ["O", 0.595, 0.4722, 0.426], ["B", 0.5236, 0.2175, 0.5847], ["O", 0.9445, 0.3552, 0.2716], ["B", 0.6782, 0.7481, 0.8608], ["O", 0.0245, 0.0687, 0.9294], ["O", 0.7198, 0.4868, 0.8394], ["O", 0.4206, 0.1737, 0.5031], ["O", 0.2949, 0.9004, 0.1935], ["O", 0.9928, 0.193, 0.0888], ["O", 0.0815, 0.6415, 0.4986], ["O", 0.1967, 0.2688, 0.0319], ["B", 0.794, 0.1663, 0.7968], ["B", 0.3524, 0.0015, 0.9142], ["B", 0.6233, 0.4661, 0.7687], ["B", 0.4261, 0.9701, 0.7053], ["O", 0.4473, 0.8646, 0.3471], ["B", 0.9197, 0.3442, 0.397], ["O", 0.2641, 0.5049, 0.7511], ["O", 0.4804, 0.2243, 0.2114], ["Sc", 0.5249, 0.0241, 0.4533], ["O", 0.8038, 0.2794, 0.7527], ["O", 0.7392, 0.3529, 0.2393], ["O", 0.6244, 0.6846, 0.7587], ["Sc", 0.9793, 0.9339, 0.2839], ["B", 0.5796, 0.1258, 0.7284], ["O", 0.2572, 0.7316, 0.4902], ["O", 0.0876, 0.0804, 0.284], ["B", 0.5494, 0.7182, 0.6671], ["O", 0.4349, 0.4459, 0.5687], ["O", 0.106, 0.6597, 0.7812]]}, "run_times": ["r²SCAN and HSE06 on the channel in our DFT code, 2 runs (3 to 12 atoms): 24 to 45 s each on 16 vCPUs (AMD EPYC, Intel Xeon).", "melt, quench and vibrations of the glass with PET-MAD, 6 runs (120 atoms): 2,357 to 3,299 s each on 4 vCPUs (AMD EPYC).", "r²SCAN relaxation of the glass in our DFT code, 6 runs (120 atoms): 150 to 556 s each on 16 vCPUs (AMD EPYC).", "levels of the glass in our DFT code, once with HSE06 and twice with dielectric-dependent PBE0, 6 runs (120 atoms): 279 to 596 s each on 16 vCPUs (AMD EPYC, Intel Xeon).", "melt and quench of the film with PET-MAD, 16 runs (157 atoms): 1,929 to 2,889 s each on 4 vCPUs (AMD EPYC).", "relaxation of the sheet on the film with PET-MAD and D3, 16 runs (193 atoms): 492 to 846 s each on 4 vCPUs (AMD EPYC).", "r²SCAN+rVV10 relaxation of the stack in our DFT code, 16 runs (193 atoms): 77 to 153 s each on 16 vCPUs (AMD EPYC, Intel Xeon)."]}